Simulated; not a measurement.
{"formula": "Ge", "space_group": "P6_3/mmc", "property": "point defect", "of": {"defect": "interstitial Ge"}, "method": {"name": "r²SCAN supercell at one k-point, searched from several starting structures in PBEsol, corrected for its size, and set against HSE06's band edges", "program": "VASP 6.6.1, with our DFT code for the band edges and the permittivity, and pydefect 0.10.1 for the correction", "known_error": "This sort of defect wasn't checked systematically, but donors' levels deeper than 0.1 eV were 0.4 eV from measured ones on average, and anion vacancies' 0.6 eV; formation energies were 0.5 eV off for Schottky and Frenkel pairs, nearly all in halides, and a like calculation of neutral oxygen vacancies was 0.8 eV off; those tests had no host whose gap r²SCAN closes."}, "notes": ["Charges from +4 to −2 were calculated, in a supercell of 48 atoms whose images lie 10.4 Å apart. There, at one mean-value k-point, away from Γ, VASP relaxed 29 defect structures with PBEsol, and then, with r²SCAN, the best at each charge that the defect held. A relaxation stops, often at its first step in the second functional, once it is predicted to gain under 4 meV more in the first or 8 meV in the second, and that gain is counted. One that runs out of steps may have up to 50 meV left. The size correction (after Kumagai and Oba) uses a static permittivity of 13.9 to 15.6 by axis, from our DFT code's perturbation theory with r²SCAN. That functional gives this crystal a direct gap of only 0.10 eV, so the permittivity is a rough one, from a coarse k-mesh that avoids the points of high symmetry."], "caution": "Some of these results are doubtful; see the notes after them.", "values": {"host_band_gap_eV": 0.39, "stable_charges": [0], "transition_levels": [], "formation_energy_with_fermi_level_at_valence_band_top_eV": {"+2": 3.45, "+1": 3.73, "0": 3.29, "-1": 4.16}, "formation_energy_with_fermi_level_in_mid_gap_eV": 3.29, "growth_for_these_energies": {"favours_the_defect": "most", "chemical_potentials_from_elements_at_0_K_eV": {"Ge": 0.0}, "in_equilibrium_with": ["elemental Ge"]}}, "structure": {"cell": {"a": 3.996, "c": 6.603}, "sites": [["Ge", "4f", "1/3", "2/3", 0.063]], "relaxed_in": "r²SCAN", "starting_structure": "a calculated one from the Materials Project"}, "ground_state": {"method": "r²SCAN", "program": "our DFT code", "energy_above_hull_meV_per_atom": 16, "magnetic_order": "none"}, "notes_on_the_results": {"notes": ["Aligned by the mean electrostatic potential, HSE06's valence-band top lies 0.11 eV below r²SCAN's, and its conduction-band bottom 0.17 eV above r²SCAN's, whose gap is 0.11 eV with the supercell's settings. Unless it is said below, a deep level stays put while those edges move, so its depth changes by that edge's shift.", "The defect is neutral at every Fermi level, with no level in the gap. No positive state was found to be stable in the gap (though the crossing (+2/0) lies only 0.08 eV inside the valence band). No negative state was found to be stable in the gap (though the crossing (0/−1) lies only 0.48 eV inside the conduction band).", "At a charge of 0, it has 6 Ge at 2.46 to 2.98 Å, and one Ge atom has moved 1.6 Å away from it.", "At a charge of +2 it or the atoms near it can rearrange, but the best such structure that was found misses being stable by 0.16 eV where it comes nearest: it has 12 Ge at 2.67 to 3.19 Å.", "These energies put the crystal 16 meV per atom above its competing phases of other formulas, which is within the functional's error, so it is taken as level with them, which narrows the chemical potentials' range or fixes them.", "With the Fermi level at the valence-band top, the formation energy is 5.19 eV at a charge of −2. By these runs that charge is never stable, and in a larger cell the defect may not keep it.", "At a charge of +1 and −1, where it isn't stable, the last carriers may be the band's own, which only so small a cell holds near the defect. Only the nearest neighbours are listed, so longer bonds may be left out.", "The remaining notes are on the crystal's structure and ground state.", "Another structure of this formula, a measured one (COD 9011999) in space group Fd-3m, lies 15 meV per atom below the crystal.", "In r²SCAN, a gap as narrow as this crystal's is often half the real one, or less."]}, "run_times": {"this_property": ["Our DFT code, r²SCAN single point, 2 runs (4 atoms): 5 s (144 k-points) and 12 s (2,890 k-points) on 4 vCPUs (AMD EPYC).", "Our DFT code, HSE06 single point with band energies, 3 runs (4 atoms, 196 k-points): from 17 s (bands at 1 k-point) to 19 s (bands at 3 k-points) on 16 vCPUs (AMD EPYC), summing to 55 s.", "Our DFT code, r²SCAN single point with band energies (4 atoms, 320 k-points, bands at 4 k-points): 4 s on 4 vCPUs (AMD EPYC).", "Our DFT code, r²SCAN DFPT permittivity and Born charges with their ground state (4 atoms, 144 k-points): 2.2 min on 4 vCPUs (AMD EPYC).", "Our DFT code, r²SCAN DFPT Γ-point phonons with their ground state (4 atoms, 144 k-points): 3.0 min on 4 vCPUs (AMD EPYC).", "pydefect, finite-size charge corrections, 27 runs: 2 to 3 s each on 4 vCPUs, summing to 56 s.", "Its runs, timed or not, include those on the perfect crystal, and any on an element, but not those behind its hull of competing phases."]}}